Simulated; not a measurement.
{"formula": "C10H4ClMnO4S", "space_group": "P-1", "property": "refractive index and optical absorption", "method": {"name": "r²SCAN+rVV10 by independent particles, moved to HSE06's gap, without excitons, local fields, phonons or spin–orbit coupling", "program": "dft", "known_error": "In our tests on three crystals of molecules or rare-gas atoms the refractive index was 6 to 9% too high, partly because their relaxed cells are denser than the measured ones."}, "notes": ["The onsets rest on HSE06's gap, which is too narrow in such crystals, and leave out excitons, which lower a real edge and so take back much of that error, or reverse it. In our two tests, that gap lay 0.3 and 0.4 eV above the measured edge of absorption.", "Coordinates of k are in the reciprocal axes of the conventional cell.", "The remaining notes are on the crystal's structure and ground state.", "In a crystal of molecules, the gap in r²SCAN+rVV10 was typically 35 to 45% narrower than by G₀W₀ in our tests."], "structure": {"cell": {"a": 8.109, "b": 8.724, "c": 9.301, "alpha": 67.77, "beta": 67.86, "gamma": 66.11}, "sites": [["Mn", "2i", 0.1289, 0.2689, 0.0346], ["H", "2i", 0.1662, 0.8494, 0.617], ["H", "2i", 0.2125, 0.5864, 0.3777], ["H", "2i", 0.4465, 0.9358, 0.463], ["H", "2i", 0.4933, 0.6758, 0.2254], ["C", "2i", 0.056, 0.7636, 0.0094], ["C", "2i", 0.1402, 0.0806, 0.2033], ["C", "2i", 0.3014, 0.324, 0.0752], ["C", "2i", 0.3006, 0.7532, 0.6232], ["C", "2i", 0.3068, 0.1312, 0.913], ["C", "2i", 0.3134, 0.582, 0.7148], ["C", "2i", 0.3492, 0.4914, 0.3773], ["C", "2i", 0.3661, 0.3188, 0.4614], ["C", "2i", 0.4596, 0.8032, 0.5348], ["C", "2i", 0.4903, 0.4595, 0.7101], ["O", "2i", 0.157, 0.9538, 0.3052], ["O", "2i", 0.167, 0.7877, 0.0382], ["O", "2i", 0.4074, 0.3587, 0.0998], ["O", "2i", 0.4216, 0.0349, 0.843], ["S", "2i", 0.1018, 0.5266, 0.8143], ["Cl", "2i", 0.1675, 0.2507, 0.5584]], "relaxed_in": "r²SCAN+rVV10", "starting_structure": "a measured one from the Crystallography Open Database"}, "values": {"refractive_index_at_long_wavelengths": 1.92, "electronic_permittivity": 3.7, "refractive_index_at_589_nm": 1.99, "refractive_index_at_589_nm_by_polarisation": {"at 8° from c": 1.81, "at 42° from b": 1.99, "at 27° from a": 2.16}, "birefringence_at_long_wavelengths": 0.304, "birefringence_at_589_nm": 0.348, "abbe_number": 18, "onset_of_direct_absorption_at_1_per_μm_eV": 3.48, "onset_above_band_gap_eV": 0.3, "onset_of_direct_absorption_at_10_per_μm_eV": 4.38, "direct_absorption_at_589_nm_per_μm": 0, "efficiency_of_an_ideal_solar_cell_0.5_μm_thick_by_direct_absorption_percent": 1.8}, "ground_state": {"method": "r²SCAN+rVV10", "program": "dft", "energy_above_hull_meV_per_atom": 340, "magnetic_order": "none"}, "notes_on_the_results": {"notes": ["Every transition is moved up by 0.91 eV, which makes the least direct gap 3.21 eV, as in HSE06. The band gap in HSE06 is 3.18 eV, and without phonons nothing is absorbed between the two.", "The transition across r²SCAN+rVV10's least direct gap, at the zone-boundary point k = (0, 0.5, 0.5), is forbidden or nearly so: its Kane energy 2|p|²/m is under 0.01 eV. The first transition at that point whose mean Kane energy is 1 eV or more lies 2.18 eV higher.", "Some polarisation reaches 1 per μm at 3.23 eV, and at 4.17 eV all of them do, a spread of 0.94 eV. The first polarisation lies at 32° from c and the last at 56° from c, 69° apart. In between, the strongest absorption falls back to 0.29 per μm, at 3.43 eV.", "Up to 10 eV, the mean ε₂, smoothed by 0.1 eV, has peaks of 0.54 at 3.7 eV, 6.4 at 6.4 eV, 1.8 at 8.2 eV and 1.5 at 9.3 eV.", "Sunlight (AM1.5G) offers 1.1 mA/cm² above the band gap of 3.18 eV, of which a film 500 nm thick on a mirror, with no reflection at its front, absorbs 0.7. With only the radiative loss of a perfect absorber with that gap, a film's efficiency would be 1.8%."]}, "run_times": {"this_property": ["HSE06 single point with band energies (42 atoms, 3×3×3 k-mesh, bands at 7 k-points): 38 s on 32 vCPUs (Intel Xeon).", "r²SCAN+rVV10 single point with independent-particle optics (42 atoms, 36 k-points, 224 bands, k·p interpolation between the k-points): 2.2 min on 16 vCPUs (Intel Xeon).", "r²SCAN+rVV10 single point with independent-particle optics (42 atoms, 36 k-points, 1 k-point for the optics, 68 empty bands): 55 s on 16 vCPUs (Intel Xeon).", "Together these used 70 vCPU-minutes."]}}